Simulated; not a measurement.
{"formula": "C22H20B2F8N4", "space_group": "P-1", "property": "effective masses", "method": {"name": "r²SCAN+rVV10 without spin–orbit coupling or phonons, as the bare bands' conductivity masses, averaged over each edge's carriers at 300 K", "program": "The DFT code and BoltzTraP2 26.3.1", "known_error": "We have no test on crystals of molecules, whose masses depend strongly on the functional, and whose real carriers often hop as small polarons."}, "notes": ["A carrier's mass is the harmonic mean over directions.", "The distance to the next band is the least at one k-point, among the states within 0.1 eV of the edge.", "Coordinates of k are in the reciprocal axes of the conventional cell.", "The remaining notes are on the crystal's structure and ground state.", "In a crystal of molecules, the gap in r²SCAN+rVV10 was typically 35 to 45% narrower than by G₀W₀ in our tests."], "values": {"electron_mass_mₑ": 2.2, "electron_masses_by_direction_mₑ": {"at 20° from [1−11]": 0.98, "at 28° from [10−1]": 3.5, "at 19° from [111]": 19}, "electron_density_of_states_mass_mₑ": 3.2, "effective_density_of_conduction_states_at_300_K_per_cm3": 1.4e+20, "conduction_bottom_at": "zone-boundary point k = (0.5, 0, 0)", "distance_to_the_next_conduction_band_eV": 0.1, "hole_mass_mₑ": 2.7, "hole_masses_by_direction_mₑ": {"at 3° from [1−11]": 1.6, "at 22° from [110]": 2.3, "at 20° from [1−1−1]": 33}, "hole_density_of_states_mass_mₑ": 5.0, "effective_density_of_valence_states_at_300_K_per_cm3": 2.8e+20, "valence_top_at": "near k = (0.27, −0.26, 0.02)", "distance_to_the_next_valence_band_eV": 0.22}, "structure": {"cell": {"a": 5.254, "b": 9.194, "c": 11.123, "alpha": 91.26, "beta": 93.42, "gamma": 105.51}, "sites": [["C", "2i", 0.0161, 0.4324, 0.1937], ["C", "2i", 0.0624, 0.2907, 0.2003], ["C", "2i", 0.1802, 0.5512, 0.8901], ["C", "2i", 0.2625, 0.2596, 0.2864], ["C", "2i", 0.2515, 0.811, 0.9539], ["C", "2i", 0.3155, 0.6734, 0.9649], ["C", "2i", 0.3532, 0.8288, 0.5749], ["C", "2i", 0.3634, 0.6792, 0.5701], ["C", "2i", 0.3882, 0.9469, 0.0323], ["C", "2i", 0.4451, 0.3658, 0.3604], ["C", "2i", 0.4568, 0.0681, 0.353], ["H", "2i", 0.1253, 0.5274, 0.2515], ["H", "2i", 0.1306, 0.0372, 0.2359], ["H", "2i", 0.1996, 0.8651, 0.525], ["H", "2i", 0.221, 0.4421, 0.8967], ["H", "2i", 0.2162, 0.5968, 0.514], ["H", "2i", 0.2416, 1.007, 0.0531], ["H", "2i", 0.4461, 0.4834, 0.3591], ["H", "2i", 0.446, 0.9492, 0.3438], ["H", "2i", 0.4644, 0.6643, 0.0339], ["H", "2i", 0.47, 0.9117, 0.1159], ["B", "2i", 0.1856, 0.2287, 0.6793], ["N", "2i", 0.0684, 0.8282, 0.8714], ["N", "2i", 0.2732, 0.1147, 0.2882], ["F", "2i", 0.036, 0.1852, 0.7801], ["F", "2i", 0.1064, 0.3448, 0.6219], ["F", "2i", 0.142, 0.104, 0.5986], ["F", "2i", 0.4551, 0.2782, 0.7176]], "relaxed_in": "r²SCAN+rVV10", "starting_structure": "a measured one from the Crystallography Open Database"}, "ground_state": {"method": "r²SCAN+rVV10", "program": "dft", "energy_above_hull_meV_per_atom": 171, "magnetic_order": "none"}, "notes_on_the_results": {"notes": ["The remaining notes are on the crystal's structure and ground state.", "Its volume ends 6% smaller than in the measured structure from which it began. The calculation leaves out thermal and zero-point expansion."]}, "run_times": {"this_property": ["r²SCAN+rVV10 single point with band energies, 6 runs (56 atoms, 20 k-points): from 9 s (bands at 1 k-point) to 56 s (bands at 320 k-points) on 16 vCPUs, summing to 3.1 min.", "BoltzTraP2, band interpolation and Boltzmann transport (56 atoms, 5 bands, 566 irreducible k-points): 5 s on 4 vCPUs (AMD EPYC).", "Together these used 50 vCPU-minutes."]}}